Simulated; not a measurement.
{"guest": "H", "face": "NiSi(111)", "about": "H on the face and between the atoms under it. That bears on whether it gathers at the face of a growing film of NiSi, or is buried in it. The face was cut from the crystal with a = 5.16, b = 3.36, c = 5.60 Å, with Ni and Si outermost.", "coverage": "1 H atom in the cell, or 1.3 on each nm²", "method": "Plane-wave PAW DFT in VASP 6.6.1, with its usual datasets at 450 eV. rev-vdW-DF2 made the structures, from the proposals of the learned potential PET-MAD. RPBE, BEEF-vdW and r²SCAN+rVV10 are single points on those, with all lengths scaled to each one's own lattice. The face is an ideal one, in a small cell with no other defect, and energies are electronic unless they say otherwise. The slab is Ni36Si40, 10.7 Å thick with its lowest 26 atoms held, in a cell of 0.77 nm² by 24.3 Å. Its k-mesh is 2×3 shifted for structures and 4×5 shifted for energies, which are extrapolated from a Gaussian smearing of 0.2 eV, and have a dipole correction. The slab's runs have no spin, and each state was tested for a magnet from one start in rev-vdW-DF2. As the clean slab relaxed, an atom moved by 0.33 Å from the ideal cut. Against rev-vdW-DF2's, lengths are +1.0% in RPBE, +0.5% in BEEF-vdW, -0.8% in r²SCAN+rVV10. A depth is measured from the surface that a ball of radius 4 Å traces as it rolls over the film's nuclei. An atom is on the face where that is negative, shallow down to 2.15 Å, and deep from there to 4.3 Å.", "search": "PET-MAD relaxed 224 starts of the atom, on the face and under it, and found 57 minima that leave the other atoms on their sites. DFT relaxed the lowest few of each zone, and also started in up to three shallow holes where PET-MAD has no minimum. A zone's state is the lowest that ended there. Any structure in which whole planes of the film had slid was set aside, even if lower, since these values are for the unfaulted film. PET-MAD then tried 58 bands between near minima, and 48 pushes of the atom. A top is the highest saddle that DFT converged on the lowest route that was found between two states, and was followed down on both sides. A route may begin at any site on the face whose depth is less than −0.8 Å, since moves along the face are taken to be easier. A lower state or route may exist, and a hop this near the face needn't have the bulk's barrier.", "known_errors": ["Our check against measurements, mostly quoted ones, had only lone atoms in pure metals, with no halogen and only two on a lattice site. It added the interstitials' zero-point energies. For the deepest H's energy against the enthalpy of solution in the bulk, in 14 cases (H), rev-vdW-DF2 was off by a mean 0.11 eV (24% of their mean size), and by 21% in the changes between them, which met our mark. The first figure is 42% in RPBE, 52% in BEEF-vdW and 23% in r²SCAN+rVV10. For the face's state against the deepest, beside the enthalpy of segregation, in 15 cases (C, S, Si and H), rev-vdW-DF2 was off by a mean 0.29 eV (23% of their mean size), and by 56% in the changes between them, which missed our mark. The first figure is 25% in RPBE, 25% in BEEF-vdW and 30% in r²SCAN+rVV10. Those on a lattice site were off by 0.70 eV (50%) and 0.75 eV (79%), against measurements that we had marked beforehand as weak.", "For the barriers against measured ones, most of which are of diffusion in the bulk and were set beside the inner hop's, in 15 cases (C, H, N and O), rev-vdW-DF2 was off by a mean 0.24 eV (18% of their mean size), and by 34% in the changes between them, which missed our mark. The first figure is 17% in RPBE, 19% in BEEF-vdW and 19% in r²SCAN+rVV10.", "In random samples, the differences between a case's states and tops moved by a mean 0.01 eV (1% of their mean size) and at most 0.10 eV, in 174 cases, with two more k-points each way in rev-vdW-DF2. Lone atoms' formation energies then moved by a mean 0.01 eV (1% of their mean size) and at most 0.14 eV, in 171 cases. The Bader charges' grid wasn't tested.", "Our DFT code, a second code with its own datasets, differed on the energies between states and tops by a mean 0.02 eV (1% of their mean size) and at most 0.14 eV, in 122 cases, and in r²SCAN+rVV10 by a mean 0.02 eV (1% of their mean size) and at most 0.15 eV, in 122 cases. It didn't repeat the formation energies.", "On lattice sites, a larger slab moved those differences in rev-vdW-DF2 by a mean 0.11 eV (13% of their mean size) and at most 0.53 eV, in 18 cases, and the formation energies by a mean 0.09 eV (5% of their mean size) and at most 0.59 eV, in 20 cases.", "Between the atoms, a larger slab moved those differences in rev-vdW-DF2 by a mean 0.08 eV (4% of their mean size) and at most 0.37 eV, in 9 cases, and the formation energies by a mean 0.05 eV (4% of their mean size) and at most 0.20 eV, in 9 cases.", "With three times the starts, on the same potential, 1 of 119 states and 1 of 15 tops were new or over 0.05 eV lower."], "states": {"on the face": {"formation_energy_eV": {"from": "½ H2, in the gas", "rev-vdW-DF2": -0.63, "RPBE": -0.54, "BEEF-vdW": -0.57, "r²SCAN+rVV10": -0.77, "range": "0.23 eV, 37% of their mean size", "signs": "agree"}, "in_rev-vdW-DF2": {"depth_Å": -1.51, "height_over_the_clean_face's_outermost_atoms_Å": 1.49, "nearest_neighbours_Å": {"Si": [1.51]}, "bader_charge_e": -0.58, "largest_move_of_a_film_atom_Å": 0.08, "strain_energy_of_the_film_without_its_guests_on_the_structures_mesh_eV": 0.06, "wavenumbers_cm-1": "544 565 2037", "it_and_its_neighbours_Å": "H 0.00 0.00 1.49; Si -0.16 -0.37 0.04"}}, "shallow": {"formation_energy_eV": {"from": "½ H2, in the gas", "rev-vdW-DF2": 0.65, "RPBE": 0.78, "BEEF-vdW": 0.84, "r²SCAN+rVV10": 0.66, "range": "0.19 eV, 26% of their mean size", "signs": "agree"}, "energy_over_that_on_the_face_eV": {"rev-vdW-DF2": 1.27, "RPBE": 1.31, "BEEF-vdW": 1.41, "r²SCAN+rVV10": 1.43, "range": "0.16 eV, 12% of their mean size", "signs": "agree"}, "in_rev-vdW-DF2": {"depth_Å": 0.46, "height_over_the_clean_face's_outermost_atoms_Å": -1.2, "nearest_neighbours_Å": {"Ni": [1.56, 1.73], "Si": [1.81]}, "bader_charge_e": -0.32, "largest_move_of_a_film_atom_Å": 0.28, "strain_energy_of_the_film_without_its_guests_on_the_structures_mesh_eV": 0.2, "wavenumbers_cm-1": "704 827 1466", "it_and_its_neighbours_Å": "H 0.00 0.00 -1.20; Ni 0.78 1.16 -0.50; Ni 0.82 -0.53 -2.63; Si 0.80 -1.24 -0.16"}}, "deep": {"formation_energy_eV": {"from": "½ H2, in the gas", "rev-vdW-DF2": 0.85, "RPBE": 0.96, "BEEF-vdW": 1.03, "r²SCAN+rVV10": 0.84, "range": "0.19 eV, 21% of their mean size", "signs": "agree"}, "energy_over_that_on_the_face_eV": {"rev-vdW-DF2": 1.48, "RPBE": 1.5, "BEEF-vdW": 1.61, "r²SCAN+rVV10": 1.61, "range": "0.13 eV, 8% of their mean size", "signs": "agree"}, "in_rev-vdW-DF2": {"depth_Å": 3.0, "height_over_the_clean_face's_outermost_atoms_Å": -3.74, "nearest_neighbours_Å": {"Ni": [1.65, 1.73, 1.78], "Si": [1.97, 2.04]}, "bader_charge_e": -0.22, "largest_move_of_a_film_atom_Å": 0.18, "strain_energy_of_the_film_without_its_guests_on_the_structures_mesh_eV": 0.18, "wavenumbers_cm-1": "577 802 1074", "it_and_its_neighbours_Å": "H 0.00 0.00 -3.74; Ni -1.00 1.07 -2.97; Ni 1.28 -0.38 -2.64; Ni -0.93 -0.56 -5.15; Si -1.12 -1.25 -2.71; Si 1.45 -0.72 -4.97"}}}, "barriers": {"rates": "By transition-state theory for one atom, at kT/h over the highest in free energy of the top and the two states, with no tunnelling or count of equivalent paths. Only that atom vibrates, harmonically and as in rev-vdW-DF2, with modes under 50 cm⁻¹ raised to that. At a top it has the two modes across its own motion.", "°C": [200, 300, 400], "from the face to the shallow state": {"route": "PET-MAD's route has 1 saddle. DFT tried the tops of 3 routes.", "inward": {"barrier_eV": {"rev-vdW-DF2": 1.28, "RPBE": 1.32, "BEEF-vdW": 1.41, "r²SCAN+rVV10": 1.44, "range": "0.16 eV, 12% of their mean size"}, "rev-vdW-DF2_zero_point_change_to_the_top_eV": -0.04, "rev-vdW-DF2_prefactor_at_300_°C_per_s": "7.7e+12", "log10_rate_constant_per_s": {"rev-vdW-DF2": [-0.6, 1.9, 3.6], "RPBE": [-1.0, 1.5, 3.3], "BEEF-vdW": [-2.1, 0.6, 2.5], "r²SCAN+rVV10": [-2.2, 0.5, 2.4], "range": [1.6, 1.4, 1.2]}}, "outward": {"barrier_eV": {"rev-vdW-DF2": 0.01, "RPBE": 0.0, "BEEF-vdW": 0.0, "r²SCAN+rVV10": 0.01, "range": "0.01 eV, of values near zero"}, "rev-vdW-DF2_zero_point_change_to_the_top_eV": -0.03, "rev-vdW-DF2_prefactor_at_300_°C_per_s": "9.7e+12", "log10_rate_constant_per_s": {"rev-vdW-DF2": [13.0, 13.1, 13.1], "RPBE": [13.0, 13.1, 13.1], "BEEF-vdW": [13.0, 13.1, 13.1], "r²SCAN+rVV10": [13.0, 13.1, 13.1], "range": [0.0, 0.0, 0.0]}}, "top_in_rev-vdW-DF2": {"depth_Å": 0.2, "height_over_the_clean_face's_outermost_atoms_Å": -0.99, "nearest_neighbours_Å": {"Ni": [1.54, 1.95], "Si": [1.79]}, "bader_charge_e": -0.35, "largest_move_of_a_film_atom_Å": 0.31, "strain_energy_of_the_film_without_its_guests_on_the_structures_mesh_eV": 0.22, "wavenumbers_cm-1": "873 1631", "it_and_its_neighbours_Å": "H 0.00 0.00 -0.99; Ni 0.90 1.14 -0.50; Si 0.93 -1.29 -0.17; Ni 0.92 -0.55 -2.62"}, "minima_on_its_two_sides_in_rev-vdW-DF2": {"outer": {"is": "on the face", "depth_Å": -1.19, "eV_against_the_top_on_the_structures_mesh": -0.52}, "inner": {"is": "shallow", "depth_Å": 0.46, "eV_against_the_top_on_the_structures_mesh": -0.01}}}, "from the shallow state to the deep state": {"route": "PET-MAD's route has 2 saddles, of which DFT tried the highest 2. DFT tried the tops of 2 routes.", "inward": {"barrier_eV": {"rev-vdW-DF2": 0.4, "RPBE": 0.39, "BEEF-vdW": 0.4, "r²SCAN+rVV10": 0.37, "range": "0.03 eV, 8% of their mean size"}, "rev-vdW-DF2_zero_point_change_to_the_top_eV": -0.01, "rev-vdW-DF2_prefactor_at_300_°C_per_s": "9.7e+12", "log10_rate_constant_per_s": {"rev-vdW-DF2": [8.8, 9.6, 10.1], "RPBE": [8.9, 9.7, 10.2], "BEEF-vdW": [8.8, 9.6, 10.2], "r²SCAN+rVV10": [9.1, 9.8, 10.3], "range": [0.3, 0.2, 0.2]}}, "outward": {"barrier_eV": {"rev-vdW-DF2": 0.19, "RPBE": 0.2, "BEEF-vdW": 0.2, "r²SCAN+rVV10": 0.2, "range": "0.01 eV, 5% of their mean size"}, "rev-vdW-DF2_zero_point_change_to_the_top_eV": 0.02, "rev-vdW-DF2_prefactor_at_300_°C_per_s": "8.5e+12", "log10_rate_constant_per_s": {"rev-vdW-DF2": [10.6, 11.0, 11.3], "RPBE": [10.5, 10.9, 11.3], "BEEF-vdW": [10.5, 11.0, 11.3], "r²SCAN+rVV10": [10.6, 11.0, 11.3], "range": [0.1, 0.1, 0.0]}}, "top_in_rev-vdW-DF2": {"depth_Å": 2.05, "height_over_the_clean_face's_outermost_atoms_Å": -2.79, "nearest_neighbours_Å": {"Ni": [1.55, 1.55], "Si": [1.75]}, "bader_charge_e": -0.36, "largest_move_of_a_film_atom_Å": 0.2, "strain_energy_of_the_film_without_its_guests_on_the_structures_mesh_eV": 0.33, "wavenumbers_cm-1": "821 1992", "it_and_its_neighbours_Å": "H 0.00 0.00 -2.79; Ni -1.42 0.55 -3.09; Ni 1.16 -1.01 -2.57; Si 1.08 1.38 -2.72"}, "minima_on_its_two_sides_in_rev-vdW-DF2": {"outer": {"is": "shallow", "depth_Å": 0.48, "eV_against_the_top_on_the_structures_mesh": -0.4}, "inner": {"is": "deep", "depth_Å": 3.0, "eV_against_the_top_on_the_structures_mesh": -0.2}}}}, "doubts": ["Some of these results are doubtful; see the notes after them."], "notes_on_the_results": {"doubts": ["The top before the shallow state may be too high, as another route couldn't be settled in DFT. Its proposed saddle didn't converge."]}, "run_times": ["rev-vdW-DF2 single points on a crystal at several volumes in VASP (8 atoms): 1,259 s on 16 vCPUs (AMD EPYC).", "RPBE single points on a crystal at several volumes in VASP (8 atoms): 200 s on 16 vCPUs (AMD EPYC).", "BEEF-vdW single points on a crystal at several volumes in VASP (8 atoms): 592 s on 16 vCPUs (AMD EPYC).", "r²SCAN+rVV10 single points on a crystal at several volumes in VASP (8 atoms): 719 s on 16 vCPUs (AMD EPYC).", "a search with the learned potential PET-MAD, 6 runs (76 to 77 atoms): 22 to 3,411 s each on 16 vCPUs (AMD EPYC, Intel Xeon).", "rev-vdW-DF2 relaxation of a slab in VASP, with the learned potential PET-MAD choosing the steps, 15 runs (76 to 77 atoms): 432 to 1,522 s each on 16 vCPUs (AMD EPYC, Intel Xeon).", "rev-vdW-DF2 single point on a slab in VASP, with Bader's charges by critic2, 8 runs (76 to 77 atoms): 548 to 1,064 s each on 16 vCPUs (AMD EPYC, Intel Xeon).", "RPBE, BEEF-vdW and r²SCAN+rVV10 single points on a slab in VASP, 6 runs (76 to 77 atoms): 2,611 to 5,901 s each on 16 vCPUs (AMD EPYC, Intel Xeon).", "rev-vdW-DF2 test for spin in VASP (76 atoms): 4,757 s on 16 vCPUs (AMD EPYC).", "rev-vdW-DF2 test for spin, force constants of a guest, and single point without it in VASP, 5 runs (77 atoms): 2,265 to 4,546 s each on 16 vCPUs (AMD EPYC, Intel Xeon).", "rev-vdW-DF2 search for a saddle in VASP, with the learned potential PET-MAD choosing the steps, 6 runs (77 atoms): 624 to 1,273 s each on 16 vCPUs (AMD EPYC, Intel Xeon).", "rev-vdW-DF2 relaxations from a saddle's two sides in VASP, with the learned potential PET-MAD choosing the steps, 2 runs (77 atoms): 1,365 to 2,381 s each on 16 vCPUs (AMD EPYC).", "rev-vdW-DF2 band between two minima in VASP, with the learned potential PET-MAD choosing the steps (77 atoms): 689 s on 32 vCPUs (Intel Xeon).", "rev-vdW-DF2 relaxation of a molecule, and its single points in four functionals, in VASP (2 atoms): 132 s on 16 vCPUs (AMD EPYC)."]}